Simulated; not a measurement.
{"formula": "CsCuZrTeSe2", "space_group": "Cmcm", "property": "orbital make-up of the electronic states", "method": {"name": "r²SCAN+rVV10, with Löwdin's projections of the states", "program": "our DFT code", "known_error": "In our tests on 61 crystals, our DFT code and VASP agreed within 0.05 eV on a centre and 1 point on a share nine times in ten, but another choice of orbitals often changes a share by 10 to 60% of itself, and typically moves a centre by 0.1 eV, or by 0.3 for an early metal's d and 0.7 for a metal's p."}, "notes": ["Our DFT code projects the states on free atoms' orbitals, made orthogonal by Löwdin's method, and our own script averages over energy, so counts and shares are approximate.", "A shell's centre is the mean energy of the middle 80% of its filled states, over all its element's atoms, and its marks are the means around their 10% and 90% points. Its count includes its share of the bonds, so a formally empty shell has one too.", "Energies are from the valence-band top, and states are counted down to −12 eV, or −17 for Cs 5p, Zr 4d, Te 5s, Te 5p and Se 4p. A shell may have gaps between its marks, so its centre is a mean and needn't be a level. Weight in a distant band can pull a mark far out, and the centre too.", "The shares of the highest filled and the lowest empty state are means over any states that are degenerate with them. Those within 0.3 eV can differ, since a flatter band nearby can outweigh that state.", "The rest of the states lies in shells that aren't named, such as most elements' outer s, or in no orbital, as between the atoms. Most metals' empty p shells aren't projected on, so their neighbours' counts and shares take in part of that weight.", "The empty d shell of Cs isn't projected on, so the other atoms' shares take in part of that weight.", "These states are calculated without spin–orbit coupling, which would split Cs 5p, Se 4p and Te 5p, and could mix or swap the make-up of the band edges.", "The remaining notes are on the crystal's structure and ground state.", "r²SCAN+rVV10 puts Cu's and Ag's filled d levels too high, so such a compound's gap is typically 0.6 to 1.1 eV too narrow, and can close."], "structure": {"cell": {"a": 3.964, "b": 16.578, "c": 10.603}, "sites": [["Cs", "4c", 0, 0.2368, 0.25], ["Cu", "4c", 0, 0.528, 0.25], ["Zr", "4a", 0, 0, 0], ["Te", "4c", 0, 0.9274, 0.25], ["Se", "8f", 0, 0.3937, 0.5587]], "relaxed_in": "r²SCAN+rVV10", "starting_structure": "a calculated one from the Open Quantum Materials Database"}, "values": {"filled_shells": {"Cs 5p": {"electrons_per_atom": 6.0, "centre_eV": -9.64, "lower_mark_eV": -10.1, "upper_mark_eV": -9.3}, "Cu 3d": {"electrons_per_atom": 9.7, "centre_eV": -2.99, "lower_mark_eV": -4.2, "upper_mark_eV": -1.6}, "Zr 4d": {"electrons_per_atom": 2.7, "centre_eV": null, "lower_mark_eV": null, "upper_mark_eV": -1.6}, "Te 5s": {"electrons_per_atom": 1.8, "centre_eV": -11.89, "lower_mark_eV": -12.2, "upper_mark_eV": -8.7}, "Te 5p": {"electrons_per_atom": 4.7, "centre_eV": -3.31, "lower_mark_eV": -5.3, "upper_mark_eV": -1.2}, "Se 4p": {"electrons_per_atom": 4.8, "centre_eV": -3.57, "lower_mark_eV": -5.1, "upper_mark_eV": -1.7}}, "shares_within_0.3_eV_of_the_valence_band_top_percent": {"Te 5p": 56, "Cu 3d": 20, "Se 4p": 13, "Zr 4d": 8, "the rest": 3}, "shares_within_0.3_eV_of_the_conduction_band_bottom_percent": {"Zr 4d": 77, "Se 4p": 11, "Cu 3d": 2, "Te 5p": 1, "the rest": 9}, "shares_of_the_highest_filled_state_percent": {"Te 5p": 64, "Cu 3d": 19, "Se 4p": 15, "the rest": 2}, "shares_of_the_lowest_empty_state_percent": {"Zr 4d": 78, "Se 4p": 7, "Cu 3d": 2, "the rest": 14}}, "ground_state": {"method": "r²SCAN+rVV10", "program": "our DFT code", "energy_above_hull_meV_per_atom": 22, "magnetic_order": "none"}, "notes_on_the_results": {"notes": ["Part of Zr 4d lies far down, among the s bands, which pull its lower mark down to −9.0 eV, and can pull its centre too, which comes out at −3.74 eV, so neither is given as a value.", "The highest energy at which Cs 5p holds most of the states is −9.19 eV, and the next band begins 3.05 eV above that.", "The remaining notes are on the crystal's structure and ground state.", "Spin–orbit coupling takes the ground state's density of states at the Fermi level from 0.00 to 0.03 per eV per atom."]}, "run_times": {"this_property": ["Our DFT code, r²SCAN+rVV10 single point with density of states (12 atoms, 324 k-points, 1,350-point k-mesh for the density of states): 2.9 min on 16 vCPUs (Intel Xeon)."]}}